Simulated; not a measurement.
{"formula": "C13H10N4S", "space_group": "C2/c", "property": "band gap under pressure", "method": {"name": "r²SCAN+rVV10, from cells of slightly less and more volume with the shape and atoms relaxed, at 0 K", "program": "dft", "known_error": "In our tests of r²SCAN on nine mostly stiff crystals without moments, the gap's dE/d ln V was on average 1.0 eV from the measured one and its dE/dP 7 meV per GPa, though a soft crystal's error per GPa can be many times that."}, "notes": ["Its molecules, chains or layers are only weakly bound to one another, so the modulus, and any slope per GPa, is rough."], "caution": "Some of these results are doubtful; see the notes after them.", "structure": {"cell": {"a": 14.686, "b": 11.806, "c": 6.744, "beta": 95.74}, "sites": [["C", "4e", 0, 0.0044, 0.25], ["C", "8f", 0.0772, 0.3468, 0.9336], ["C", "8f", 0.1035, 0.2616, 0.8091], ["C", "8f", 0.1385, 0.434, 0.9844], ["C", "8f", 0.1887, 0.2608, 0.736], ["C", "8f", 0.2246, 0.434, 0.9152], ["C", "8f", 0.2497, 0.3477, 0.791], ["H", "8f", 0.0116, 0.343, 0.9934], ["H", "8f", 0.1196, 0.5006, 0.0828], ["H", "8f", 0.1821, 0.1527, 0.2586], ["H", "8f", 0.2066, 0.1917, 0.6416], ["H", "8f", 0.2264, 0, 0.0398], ["N", "8f", 0.0456, 0.1662, 0.7654], ["N", "8f", 0.0764, 0.0621, 0.7753], ["S", "4e", 0, 0.1475, 0.25]], "relaxed_in": "r²SCAN+rVV10", "starting_structure": "a measured one from the Crystallography Open Database"}, "values": {"gap_slope_with_pressure_meV_per_GPa": -45.4, "gap_slope_with_log_volume_eV": 0.5, "least_direct_gap_slope_with_log_volume_eV": 0.4, "hydrostatic_bulk_modulus_GPa": 11.0}, "ground_state": {"method": "r²SCAN+rVV10", "program": "dft", "energy_above_hull_meV_per_atom": 317, "band_gap_eV": 1.54, "magnetic_order": "none"}, "notes_on_the_results": {"notes": ["With 2% less and more volume (steps of 0.02 in ln V), and the shape and atoms relaxed, the pressure changes by +0.24 and −0.20 GPa, which is a bulk modulus of 11.0 GPa. Each 1% of volume changes a by 0.10%, b by 0.54% and c by 0.39%, and the angles too.", "The r²SCAN+rVV10 gap changes by −9 meV when squeezed and by +11 meV when stretched, so dE/d ln V is 0.50 eV and dE/dP is −45.4 meV per GPa.", "The least direct gap changes by −7 meV when squeezed and by +9 meV when stretched, so its dE/d ln V is 0.40 eV and its dE/dP is −36.0 meV per GPa.", "A slope of under 1 eV in the volume is within the method's error, so even its sign is unsure.", "The remaining notes are on the crystal's structure and ground state.", "Its volume ends 7% smaller than in the measured structure from which it began. The calculation leaves out thermal and zero-point expansion.", "In our tests on crystals of molecules, so narrow a gap in r²SCAN+rVV10 was typically 25 to 40% narrower than HSE06's, which may itself be too narrow."]}, "run_times": {"this_property": ["r²SCAN+rVV10 relaxation in a fixed cell, 9 runs (56 atoms, 75 k-points): from 11 s (2 steps) to 2.0 min (8 steps) on 16 vCPUs, summing to 8.5 min.", "r²SCAN+rVV10 single point with band energies, 3 runs (56 atoms, 16 k-points, bands at 42 k-points): 15 to 23 s each on 16 vCPUs (Intel Xeon), summing to 56 s.", "Together these used 2.5 vCPU-hours."]}}